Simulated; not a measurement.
{"formula": "MgZr2", "space_group": "R-3m", "property": "surface energy and work function", "of": {"face": "(0 1 -1 2)", "termination": "half a plane of Mg, with Zr at 1.20 Å beneath it as cut"}, "method": {"name": "r²SCAN on a slab", "program": "dft", "known_error": "In our r²SCAN tests, work functions were 0.2 eV too low on average and up to 0.7 (37 faces of 16 crystals), and five elements' mean surface energies within 21% of measurement; compounds' are untested."}, "notes": ["The surface stress is rough: in our test on one face of a metal, it went from 0.8 to 1.9 N/m with the mesh and the thickness.", "The cut leaves half of one plane on each side, and a face that ends in a whole plane can have very different values.", "The cut breaks 19.3 Zr–Zr (3.08 to 3.24 Å), 11.6 Mg–Zr (3.25 Å) and 7.7 Mg–Mg (3.24 Å) bonds per nm², for the two new faces together.", "The slab is bare and stoichiometric. A learned potential (PET-OMat) chose its cut and starting positions, from which r²SCAN relaxed it. A reconstruction may have been missed, and no other thickness was tried.", "The remaining notes are on the crystal's structure and ground state.", "A real form can lie above another if it is made at high pressure or temperature. DFT can also misrank two forms, as r²SCAN puts rutile above anatase, and hcp Co above bcc."], "caution": "The crystal's structure or ground state is in some doubt; see the notes after the results.", "values": {"surface_energy_J_per_m2": 1.49, "work_function_eV": 3.82, "tensile_surface_stress_averaged_over_directions_N_per_m": 0.7, "outer_atoms_move_out_from_slab_middle_A": {"Mg": -0.11}}, "structure": {"cell": {"a": 3.237, "c": 23.326}, "sites": [["Mg", "3a", 0, 0, 0], ["Zr", "6c", 0, 0, 0.2193]], "relaxed_in": "r²SCAN", "starting_structure": "a calculated one from the Materials Project", "slab": {"atoms": 36, "thickness_A": 16.4, "surface_cell": {"a": 3.24, "b": 15.99, "gamma": 90.0}}}, "ground_state": {"method": "r²SCAN", "program": "dft", "energy_above_hull_meV_per_atom": 57, "magnetic_order": "none"}, "notes_on_the_results": {"notes": ["Another cut of this face gives 1.49 J/m², as the mean of its two sides.", "The remaining notes are on the crystal's structure and ground state.", "Another structure of this formula, one built by analogy in space group I4/mmm, lies 44 meV per atom below the crystal."]}, "run_times": {"this_property": ["The learned potential PET-OMat, first guess at the structure, which DFT may not use (3 atoms): 10 s on 4 vCPUs (AMD EPYC).", "The learned potential PET-OMat, screening and relaxations of candidate slabs, 3 runs (at most 112 atoms): from 24 s (1 face) to 87 s (13 faces) on 16 vCPUs (AMD EPYC), summing to 2.4 min.", "r²SCAN relaxation in a fixed cell, 5 runs (cell with vacuum): from 17 s (6 atoms, 144 k-points, 6 steps) to 69 s (36 atoms, 36 k-points, 6 steps) on 16 vCPUs (AMD EPYC), summing to 2.7 min.", "r²SCAN single point, 4 runs: from 26 s (6 atoms, 289 k-points, cell with vacuum) to 69 s (6 atoms, 1,632 k-points) on 4 vCPUs (AMD EPYC), summing to 2.8 min.", "r²SCAN single point, 5 runs: from 12 s (12 atoms, 170 k-points, cell with vacuum) to 52 s (36 atoms, 68 k-points, cell with vacuum) on 16 vCPUs (AMD EPYC), summing to 2.3 min.", "r²SCAN single point (3 atoms, 2,601 k-points): 12 s on 4 vCPUs (AMD EPYC 9R45).", "Together these used 2.2 vCPU-hours.", "These runs were for 5 cuts of its faces together."]}}